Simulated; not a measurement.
{"formula": "CrMnAs", "space_group": "P4/nmm", "property": "surface energy and work function", "of": {"face": "(1 0 0)", "termination": "CrMnAs, with CrMnAs at 1.95 Å beneath it as cut"}, "method": {"name": "r²SCAN on a slab", "program": "dft", "known_error": "In our r²SCAN tests on four faces of Fe and Ni, work functions were 0.25 to 1.0 eV too low, and Fe's mean surface energy matched measurement; other magnets' are untested."}, "notes": ["The slab was started in the crystal's magnetic order, and no other was tried at the face.", "The surface stress is rough: in our test on one face of a metal, it went from 0.8 to 1.9 N/m with the mesh and the thickness.", "The moments are sizes, for each element's outermost atoms, however deep those lie. Each is within a sphere whose radius is about 0.4 of its atom's shortest bond, so a change in that bond at the face changes the value by that alone.", "The cut breaks 16.2 Mn–As (2.78 Å), 8.1 Cr–As (2.56 Å), 8.1 Cr–Cr (2.75 Å) and 8.1 Cr–Mn (2.96 Å) bonds per nm², for the two new faces together.", "The slab is bare and stoichiometric. A learned potential (PET-OMat) chose its cut and starting positions, from which r²SCAN relaxed it. A reconstruction may have been missed, and no other thickness was tried.", "The remaining notes are on the crystal's structure and ground state.", "r²SCAN puts the magnetic metals Cr, Fe and Co too low in energy beside many of their compounds, so one that has been made can seem unstable, most of all where that element is among its competing phases.", "r²SCAN can give a metal moments that are too large, or that the real one lacks, and can choose the wrong order.", "r²SCAN's large moments on Cr or Mn made several metals' volumes over 5% too large in our tests."], "caution": "The crystal's structure or ground state is in some doubt; see the notes after the results.", "structure": {"origin_choice": 2, "cell": {"a": 3.883, "c": 6.407}, "sites": [["Cr", "2a", 0.75, 0.25, 0], ["Mn", "2c", 0.25, 0.25, 0.3387], ["As", "2c", 0.25, 0.25, 0.733]], "relaxed_in": "r²SCAN", "starting_structure": "a calculated one from the Open Quantum Materials Database", "slab": {"atoms": 18, "thickness_A": 11.7, "surface_cell": {"a": 3.86, "b": 6.41, "gamma": 90.0}}}, "values": {"surface_energy_J_per_m2": 1.07, "work_function_eV": 4.07, "tensile_surface_stress_averaged_over_directions_N_per_m": 0.9, "outer_atoms_move_out_from_slab_middle_A": {"Cr": -0.03, "Mn": -0.34, "As": 0.1}, "moment_within_spheres_of_topmost_atoms_μB": {"Cr": 3.49, "Mn": 4.01}, "their_moment_within_spheres_in_the_crystal_μB": {"Cr": 3.13, "Mn": 4.0}}, "ground_state": {"method": "r²SCAN", "program": "dft", "energy_above_hull_meV_per_atom": 33, "magnetic_order": "antiferromagnetic"}, "notes_on_the_results": {"notes": ["The remaining notes are on the crystal's structure and ground state.", "In its magnetic order, a distortion strains the crystal by up to 0.5% and shifts atoms by up to 0.05 Å, which is averaged out in the structure that is given."]}, "run_times": {"this_property": ["The learned potential PET-OMat, first guess at the structure, which DFT may not use (6 atoms): 13 s on 4 vCPUs (AMD EPYC).", "The learned potential PET-OMat, screening and relaxations of candidate slabs, 3 runs (at most 96 atoms): from 54 s to 2.0 min (both of those: 1 face) on 16 vCPUs, summing to 4.8 min.", "r²SCAN relaxation in a fixed cell, 3 runs (spin-polarised, cell with vacuum): from 33 s (12 atoms, 100 k-points, 6 steps) to 7.7 min (48 atoms, 25 k-points, 8 steps) on 16 vCPUs (AMD EPYC), summing to 9.3 min.", "r²SCAN single point, 6 runs (spin-polarised): from 28 s (6 atoms, 2,142 k-points) to 4.7 min (48 atoms, 56 k-points, cell with vacuum) on 16 vCPUs (AMD EPYC), summing to 8.4 min.", "Together these used 6.0 vCPU-hours.", "These runs were for 3 cuts of its faces together."]}}